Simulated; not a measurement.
{"formula": "SrCaZnSbAs", "space_group": "Cmc2_1", "property": "lattice thermal conductivity", "of": {"temperature_K": 300}, "method": {"name": "the phonons' Boltzmann equation with three-phonon, four-phonon and isotope scattering, and wave-like tunnelling between branches, on forces from r²SCAN+rVV10", "program": "The DFT code, phono3py 4.13 and FourPhonon 1.3, with our own scripts for the force constants", "known_error": "In our test of r²SCAN near 300 K on 44 crystals that are bonded in three dimensions, it lay typically 13% above single crystals' measured values and 50% above polycrystals', and one in ten was off by a factor of 2."}, "notes": ["Sb and As are ordered here on sites with like surroundings, over which a real sample may mix them at random. The conductivity is the ordered model's. Scattering by disorder is left out, so the disordered alloy's may be several times lower, above all where it mixes unlike masses.", "The conductivity is a mean over directions, for the perfect lattice as it is at 0 K, whether or not that survives to this temperature.", "The force constants were fitted to the forces in 142 randomly displaced supercells, with Born charges found by perturbation theory with r²SCAN.", "The strongest bonds set the cubic forces' share, which says little of a loosely held atom.", "The carriers' medians are weighted by the heat that each mode carries, and that of the free path needn't be the product of the other two. These medians follow whichever modes still carry the heat, so more scattering can raise them.", "Branches are counted from the lowest at each wavevector.", "The phonons' mesh has 810 wavevectors, and a listed mode's share of the heat is that of all its equivalent wavevectors together. The modes nearest Γ also stand for the longer waves that the mesh misses, so their shares, and those of the lowest frequencies, depend on the mesh.", "Tunnelling between branches is in the conductivity, and is left out of the shares of the heat and of the medians.", "Wavevectors q are in the reciprocal axes of the conventional cell. After ≡ comes the shortest equivalent one.", "The values leave out spin–orbit coupling.", "The remaining notes are on the crystal's structure and ground state.", "Without spin–orbit coupling, a narrow gap in r²SCAN+rVV10 of a compound of Sb, Te, Hg or Tl can be too wide as well as too narrow.", "With spin–orbit coupling a gap in r²SCAN+rVV10 is usually too narrow, so it needn't be nearer the real one than the gap without."], "structure": {"cell": {"a": 4.406, "b": 17.424, "c": 6.981}, "sites": [["Sr", "4a", 0, 0.1928, 0], ["Ca", "4a", 0, 0.0167, 0.2731], ["Zn", "4a", 0, 0.4113, 0.1219], ["Sb", "4a", 0, 0.165, 0.516], ["As", "4a", 0, 0.4427, 0.4902]], "relaxed_in": "r²SCAN+rVV10", "starting_structure": "a calculated one from the Open Quantum Materials Database"}, "values": {"conductivity_W_per_m_K": 1.9, "conductivity_by_axis_W_per_m_K": {"a": 2.4, "b": 1.4, "c": 1.9}, "isotopically_pure_conductivity_W_per_m_K": 1.9, "conductivity_in_100_nm_grains_W_per_m_K": 1.4, "conductivity_by_axis_within_one_100_nm_grain_W_per_m_K": {"a": 1.8, "b": 0.99, "c": 1.4}, "frequency_below_which_heat_is_carried_in_100_nm_grains_cm-1": {"50%": 51, "90%": 151}, "percent_of_heat_by_the_lowest_three_branches_in_100_nm_grains": 65, "lattice_thermal_diffusivity_mm2_per_s": 1.3, "isochoric_heat_capacity_MJ_per_m3_K": 1.49, "heat_carriers": {"median_free_path_nm": 27, "median_speed_km_per_s": 2.2, "median_lifetime_ps": 11, "percent_of_heat_capacity_that_carries_half_the_heat": 0.85}, "frequency_below_which_heat_is_carried_cm-1": {"50%": 41, "90%": 126}, "percent_of_heat_by_frequency_cm-1": {"0 to 20": 12, "20 to 40": 35, "40 to 60": 25, "60 to 80": 7, "80 to 100": 4, "100 to 120": 6, "120 to 140": 4, "140 to 160": 1, "160 to 180": 1, "180 to 200": 1, "over 200": 4}, "percent_of_heat_by_branch": {"1": 25, "2": 22, "3": 26, "4": 2, "5": 2, "6": 2, "7 to 30": 21}, "modes_that_carry_the_most_heat": [{"branch": 3, "at": "q = (1/15, 0, 0)", "equivalent_wavevectors": 2, "frequency_cm-1": 24, "speed_km_per_s": 4.6, "lifetime_ps": 53, "percent_of_heat": 3.9}, {"branch": 3, "at": "q = (1/15, 0, 1/9)", "equivalent_wavevectors": 4, "frequency_cm-1": 31, "speed_km_per_s": 4.1, "lifetime_ps": 24, "percent_of_heat": 2.6}, {"branch": 3, "at": "q = (1/15, 1/3, 1/9)", "equivalent_wavevectors": 8, "frequency_cm-1": 41, "speed_km_per_s": 4.1, "lifetime_ps": 12, "percent_of_heat": 2.5}, {"branch": 3, "at": "q = (0, 1/3, 1/9)", "equivalent_wavevectors": 4, "frequency_cm-1": 33, "speed_km_per_s": 3.8, "lifetime_ps": 22, "percent_of_heat": 2.3}, {"branch": 2, "at": "q = (0, 0, 1/9)", "equivalent_wavevectors": 2, "frequency_cm-1": 14, "speed_km_per_s": 2.5, "lifetime_ps": 89, "percent_of_heat": 2.1}, {"branch": 1, "at": "q = (1/15, 0, 0)", "equivalent_wavevectors": 2, "frequency_cm-1": 13, "speed_km_per_s": 2.5, "lifetime_ps": 89, "percent_of_heat": 1.9}, {"branch": 3, "at": "q = (0, 1/3, 0)", "equivalent_wavevectors": 2, "frequency_cm-1": 27, "speed_km_per_s": 4.1, "lifetime_ps": 23, "percent_of_heat": 1.9}, {"branch": 1, "at": "q = (0, 0, 1/9)", "equivalent_wavevectors": 2, "frequency_cm-1": 13, "speed_km_per_s": 2.3, "lifetime_ps": 81, "percent_of_heat": 1.7}], "heat_capacity_weighted_anharmonic_linewidth_percent_of_frequency": 2.3, "cubic_forces_at_classical_thermal_displacements_percent_of_harmonic": 19, "four_phonon_percent_of_heat_carrying_phonons_scattering": 7, "tunnelling_percent_of_conductivity": 7}, "ground_state": {"method": "r²SCAN+rVV10", "program": "dft", "energy_above_hull_meV_per_atom": 0, "magnetic_order": "none"}, "notes_on_the_results": {"notes": ["The conductivity would be 8% higher without four-phonon scattering, and 1% lower in the relaxation-time approximation.", "Our own correction for the longest sound waves, which phono3py's mesh samples poorly, gives 12% of the conductivity.", "The grains' walls are taken to scatter every phonon. The conductivity in grains includes 0.14 W/(m K) of tunnelling, which was calculated again with the walls' scattering added to the modes' widths. The values by axis within one grain include tunnelling.", "Tunnelling isn't calculated again for the mean values without four-phonon scattering and with one isotope of each element, but is held at 0.14 W/(m K).", "By the fitted force constants, the lowest optical mode at Γ is 67 cm⁻¹, moving the atoms mostly along a, with 44% of its kinetic energy on Sb, 40% on Sr and 14% on Zn; and the lowest mode of the waves that double the cell, at the zone-boundary point q = (1, 0, 0) ≡ (0, 1, 0), is 34 cm⁻¹, moving the atoms mostly along c, with 29% of its kinetic energy on Sb, 27% on Zn, 24% on As and 12% on Ca. Under 40 cm⁻¹ the fit can be off by tens of cm⁻¹, and can hide a weak instability. A mode can be low because its atoms are heavy, so these shares needn't show which atom is held most loosely.", "A separate calculation of its harmonic spectrum, by frozen waves, found no imaginary mode at its own wavevectors."]}, "run_times": {"this_property": ["Drawing of randomly displaced supercells: 1 s on 4 vCPUs (AMD EPYC).", "r²SCAN+rVV10 single point, 146 runs: from 7 s (40 atoms, 2×2×2 k-mesh) to 46 s (50 atoms, 24 k-points) on 16 vCPUs, summing to 32 min.", "r²SCAN DFPT permittivity and Born charges with their ground state (10 atoms, 120 k-points, 420-point k-mesh for the density and further k-points of its own for the field's response): 81 s on 16 vCPUs (AMD EPYC).", "phono3py and FourPhonon, phonon Boltzmann transport with three-phonon scattering and randomly sampled four-phonon processes, after a fit of force constants to given forces (10 atoms, 810 three-phonon q-points): 4.5 min on 16 vCPUs (AMD EPYC).", "Together these used 10 vCPU-hours."]}}